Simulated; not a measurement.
{"formula": "InAsS4", "space_group": "I-4", "property": "point defect", "of": {"defect": "interstitial H"}, "method": {"name": "HSE06 supercell at one k-point, with the atoms held where r²SCAN+rVV10 left them after a search in PBEsol, and corrected for its size", "program": "VASP 6.6.1, with our DFT code for the band gap and the permittivities, and pydefect 0.10.1 for the correction"}, "notes": ["Charges from +1 to −1 were calculated, in a supercell of 48 atoms whose images lie 11.4 Å apart. There, at one mean-value k-point, away from Γ, VASP relaxed ten defect structures with PBEsol, and then, with r²SCAN+rVV10, the best at each charge that the defect held. A relaxation stops, often at its first step in the second functional, once it is predicted to gain under 4 meV more in the first or 8 meV in the second, and that gain is counted. One that runs out of steps may have up to 50 meV left. The size correction (after Kumagai and Oba) uses a static permittivity of 8.3 to 10.5 by axis.", "Only its likeliest places were calculated, so a lower one may have been missed. Only the nearest neighbours are listed, so longer bonds may be left out.", "The remaining notes are on the crystal's structure and ground state.", "The gap in r²SCAN+rVV10 is typically 20 to 30% too narrow, by our tests."], "caution": "Some of these results are doubtful; see the notes after them.", "structure": {"cell": {"a": 5.703, "c": 9.33}, "sites": [["In", "2a", 0, 0, 0], ["As", "2c", 0, 0.5, 0.25], ["S", "8g", 0.2063, 0.2518, 0.3744]], "relaxed_in": "r²SCAN+rVV10", "starting_structure": "a calculated one from the Alexandria database"}, "values": {"host_band_gap_eV": 2.94, "stable_charges": [1, -1], "transition_levels": [{"charges": "+1/-1", "above_valence_band_eV": 1.76, "below_conduction_band_eV": 1.18}]}, "ground_state": {"method": "r²SCAN+rVV10", "program": "our DFT code", "energy_above_hull_meV_per_atom": 84, "magnetic_order": "none"}, "notes_on_the_results": {"notes": ["VASP then ran HSE06 on three of the defect's structures and on the perfect cell, with the atoms held. Those are the states that were stable in r²SCAN or might become so, and the hybrid hasn't tested any other charge. The valence-band top is the perfect cell's highest level, moved by r²SCAN's step from its k-point to the true top, and the gap of 2.9 eV is HSE06's by our DFT code.", "As the Fermi level rises through the gap, the defect's charge goes from +1 to −1. (+1/−1) lies 1.76 eV above the valence-band top and 1.18 eV below the conduction-band bottom. It takes more than one electron at once (negative U), and there the charge 0 lies 0.13 eV higher.", "Counting from the valence-band top, the study from r²SCAN+rVV10's energies, in the same gap, has (+1/−1) at 1.68 eV.", "At a charge of +1, it has 1 S at 1.34 Å. At a charge of −1, it has 1 S at 1.36 Å, and one S atom has moved 0.8 Å towards it.", "HSE06 often makes so wide a gap too narrow, by a few tenths of an eV or, in the widest, by over 2 eV, so levels may lie further from one edge or both than is given, and one just inside the true gap may be missed."], "on_the_method": {"known_error": "This sort of defect wasn't checked systematically, but donors' levels deeper than 0.1 eV were 0.3 eV from measured ones on average, and anion vacancies' 0.5 eV."}}, "run_times": {"this_property": ["Our DFT code, r²SCAN single point, 2 runs (6 atoms): 6 s (4×4×4 k-mesh) and 8 s (245 k-points) on 4 vCPUs.", "Our DFT code, r²SCAN single point with band energies, 2 runs (6 atoms, 4×4×4 k-mesh): 6 s (bands at 18 k-points) and 12 s (bands at 81 k-points) on 4 vCPUs (Intel Xeon 6975P-C).", "Our DFT code, HSE06 single point with band energies (6 atoms, 4×4×4 k-mesh, bands at 2 k-points): 19 s on 16 vCPUs (AMD EPYC).", "Our DFT code, r²SCAN single point with band energies (6 atoms, 5×5×5 k-mesh, bands at 4 k-points): 7 s on 4 vCPUs (AMD EPYC).", "Our DFT code, r²SCAN DFPT Γ-point phonons, permittivity and Born charges with their ground state (6 atoms, 5×5×5 k-mesh, further k-points of its own for the field's response): 26 s on 4 vCPUs (Intel Xeon 6975P-C).", "pydefect, finite-size charge corrections, 12 runs: 2 to 3 s each on 4 vCPUs (AMD EPYC), summing to 25 s.", "Its runs, timed or not, include those on the perfect crystal, and the semilocal search for the defect's structures."]}}